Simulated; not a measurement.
{"title": "The residual resistivity of amorphous W30Si45N25", "composition, at.%": {"W": 30.0, "Si": 45.0, "N": 25.0}, "series": ["The residual resistivity of amorphous W–Si–N with W:Si about 2:3", "The residual resistivity of amorphous W–Si–N with about 25 at.% N"], "method": "The Kubo–Greenwood formula, summed by our own script on the levels and velocities of plane-wave PAW DFT in VASP 6.6.1, in r²SCAN, PBEsol and LDA, all on structures that PBEsol relaxed at 520 eV on 2×2×2 k-points. Each method has one self-consistent run on each cell, on 8 other inequivalent k-points, at 400 eV, with a Gaussian smearing of 0.1 eV and the PBE PAW datasets N, Si and W. The runs have no spin, and no moments were tried. A periodic cell conducts perfectly by itself, so each one's conductivity, as a mean over directions, was summed with an added scattering rate η of 0.1 to 0.5 eV (a Lorentzian's half width), and fitted to 1/(ρ + aη) + cη. The result is the cells' mean ρ, and the extrapolation is our own. The atoms are at rest, so it leaves out phonons, as well as grain boundaries, surfaces, spin–orbit coupling and localisation beyond the cell.", "structures found by": "Three glasses of 140 atoms in a cube were quenched on the learned potential PET-MAD-XS, which has no spin, with every mass set to 40 u. Each random packing was held at 4200 K for 4 ps, cooled to 1260 K at a fixed volume, in 20 ps, and then further at zero pressure. The learned potential PET-MAD relaxed its atoms, and PBEsol then relaxed those and its volume. That is a far faster quench than any real one, and a deposited film may be less dense, differently ordered, partly crystalline or of several phases.", "our tests": "We haven't tested the size of the glass's cell, or the speed of its quench.", "lab check": "This method missed its lab check on glasses. r²SCAN (or PBEsol, for one with moments) was off by a factor of 1.5 on average, where our limit for passing is 1.35, against the measured resistivities of 14 amorphous alloys of transition metals with Si, Al or N. It was too low for 12 of them, and sevenfold too low for the richest in Si. It also put two of Ti with Si in the wrong order, among three pairs that differ only in composition. All were of two elements, only one had N, and none had Cu, Ru, Rh, Ir, B, C, O or two transition metals.", "doubts": ["In our lab check, glasses with 65% of Si or more came out too low, by up to sevenfold.", "Some of these results are doubtful; see the notes after them."], "results": {"r²SCAN": {"the residual resistivity, in µΩ·cm": 416, "the same from each cell alone, µΩ·cm": [443, 378, 428], "the same from η of 0.2 to 0.6 eV, µΩ·cm": 406, "states at the Fermi level, per eV and atom": 0.29}, "PBEsol": {"the residual resistivity, in µΩ·cm": 382, "the same from each cell alone, µΩ·cm": [411, 352, 383], "the same from η of 0.2 to 0.6 eV, µΩ·cm": 373, "states at the Fermi level, per eV and atom": 0.33}, "LDA": {"the residual resistivity, in µΩ·cm": 380, "the same from each cell alone, µΩ·cm": [408, 352, 380], "the same from η of 0.2 to 0.6 eV, µΩ·cm": 372, "states at the Fermi level, per eV and atom": 0.33}}, "the methods' range, as % of their mean": 9, "each element's rough share of the states at the Fermi level within the atoms' spheres, in r²SCAN, %": {"W": 81, "Si": 12, "N": 7}, "the relaxed cells, in PBEsol": {"density, g/cm³": 8.84, "shortest and typical distance from an atom of the first element to the nearest of the second, Å": {"N–N": [2.38, 2.68], "N–W": [1.83, 2.09], "N–Si": [1.68, 1.76], "W–W": [2.53, 2.74], "W–Si": [2.35, 2.48], "Si–Si": [2.26, 2.48]}}, "the first cell": {"vectors, Å": [[12.288, 0.0, 0.0], [0.0, 12.288, 0.0], [0.0, 0.0, 12.288]], "atoms, Å": [["N", 4.97, 0.97, 0.67], ["N", 2.31, 3.53, 6.49], ["N", 0.73, 1.49, 10.28], ["N", 6.51, 6.27, 8.21], ["N", 5.52, 8.57, 9.07], ["N", 10.54, 5.04, 11.98], ["N", 7.67, 4.05, 7.83], ["N", 1.25, 1.52, 4.92], ["N", 0.43, 0.03, 7.08], ["N", 5.45, 9.61, 12.17], ["N", 12.0, 2.75, 0.36], ["N", 3.39, 3.87, 11.67], ["N", 3.9, 2.72, 4.73], ["N", 2.98, 9.76, 9.06], ["N", 11.21, 8.25, 6.03], ["N", 8.34, 5.2, 10.31], ["N", 1.66, 4.29, 3.91], ["N", 0.44, 5.38, 1.34], ["N", 5.85, 4.55, 5.91], ["N", 3.97, 11.89, 2.62], ["N", 4.16, 5.14, 8.24], ["N", 10.3, 11.1, 8.07], ["N", 5.77, 4.14, 10.27], ["N", 4.04, 7.73, 7.08], ["N", 5.32, 10.89, 10.01], ["N", 1.6, 8.4, 6.91], ["N", 2.97, 8.95, 2.71], ["N", 11.65, 11.12, 1.71], ["N", 6.29, 6.67, 11.56], ["N", 4.02, 7.02, 10.12], ["N", 8.33, 7.79, 10.24], ["N", 2.6, 6.97, 4.68], ["N", 1.7, 11.13, 3.93], ["N", 9.19, 6.94, 7.72], ["N", 10.79, 10.99, 5.34], ["Si", 7.65, 8.46, 5.79], ["Si", 0.71, 8.29, 0.21], ["Si", 9.76, 7.54, 9.22], ["Si", 3.85, 11.39, 8.99], ["Si", 9.13, 0.21, 8.36], ["Si", 8.42, 1.03, 5.06], ["Si", 1.24, 4.57, 10.37], ["Si", 10.21, 12.04, 11.07], ["Si", 3.38, 11.45, 4.22], ["Si", 5.6, 12.24, 1.99], ["Si", 6.4, 2.73, 11.34], ["Si", 3.12, 9.33, 7.32], ["Si", 4.81, 6.89, 8.5], ["Si", 8.32, 9.23, 11.31], ["Si", 6.63, 4.58, 0.92], ["Si", 4.72, 3.27, 3.23], ["Si", 10.63, 9.31, 4.74], ["Si", 7.03, 4.86, 9.26], ["Si", 8.81, 3.79, 5.36], ["Si", 9.02, 9.85, 2.99], ["Si", 2.05, 2.45, 7.92], ["Si", 5.73, 5.52, 4.39], ["Si", 4.86, 1.35, 5.5], ["Si", 5.12, 8.83, 5.73], ["Si", 10.52, 8.52, 12.2], ["Si", 5.94, 10.27, 8.26], ["Si", 11.81, 4.29, 8.69], ["Si", 10.57, 1.9, 4.73], ["Si", 6.87, 1.35, 9.22], ["Si", 6.82, 6.63, 2.43], ["Si", 8.51, 10.22, 7.58], ["Si", 11.42, 4.27, 1.16], ["Si", 2.17, 2.07, 2.0], ["Si", 6.68, 2.01, 3.62], ["Si", 2.6, 5.7, 3.47], ["Si", 2.58, 6.87, 6.43], ["Si", 11.62, 11.05, 6.89], ["Si", 7.79, 0.39, 12.26], ["Si", 9.19, 4.03, 11.3], ["Si", 2.31, 10.16, 0.0], ["Si", 10.47, 1.89, 0.04], ["Si", 11.54, 2.26, 9.78], ["Si", 0.7, 6.9, 2.19], ["Si", 7.99, 6.5, 11.48], ["Si", 7.22, 5.45, 6.68], ["Si", 12.2, 8.88, 7.41], ["Si", 10.1, 1.71, 2.4], ["Si", 7.71, 4.15, 3.16], ["Si", 2.19, 0.07, 7.5], ["Si", 0.02, 4.88, 4.27], ["Si", 6.2, 11.24, 4.68], ["Si", 0.22, 5.68, 6.49], ["Si", 10.45, 6.77, 3.31], ["Si", 1.36, 9.5, 3.34], ["Si", 1.1, 0.07, 11.27], ["Si", 10.32, 10.22, 9.64], ["Si", 2.19, 2.96, 4.83], ["Si", 11.54, 5.88, 10.68], ["Si", 1.01, 7.03, 8.54], ["Si", 0.76, 0.34, 3.73], ["Si", 9.22, 3.07, 7.98], ["Si", 1.65, 9.44, 10.17], ["Si", 0.24, 1.68, 6.43], ["W", 2.24, 5.1, 0.61], ["W", 8.19, 6.33, 4.42], ["W", 4.74, 1.52, 8.04], ["W", 6.98, 10.36, 0.88], ["W", 2.08, 4.95, 8.02], ["W", 12.08, 10.54, 11.98], ["W", 3.77, 3.63, 9.66], ["W", 6.68, 9.09, 3.38], ["W", 10.69, 11.86, 3.44], ["W", 11.45, 9.09, 2.25], ["W", 0.11, 0.79, 1.28], ["W", 2.85, 1.12, 9.88], ["W", 1.68, 2.65, 11.84], ["W", 10.1, 6.47, 6.09], ["W", 8.23, 2.64, 0.99], ["W", 7.64, 11.26, 10.03], ["W", 4.65, 5.58, 11.6], ["W", 8.6, 8.09, 1.37], ["W", 4.34, 11.32, 6.46], ["W", 10.19, 4.1, 3.34], ["W", 2.13, 6.86, 10.8], ["W", 3.09, 0.15, 0.61], ["W", 7.09, 0.02, 6.97], ["W", 8.62, 10.81, 5.16], ["W", 4.43, 7.79, 3.49], ["W", 9.2, 1.77, 10.24], ["W", 7.95, 0.02, 2.68], ["W", 11.83, 8.28, 10.05], ["W", 5.15, 0.41, 10.99], ["W", 11.03, 3.76, 6.35], ["W", 6.87, 2.57, 6.32], ["W", 5.66, 7.83, 0.71], ["W", 4.21, 9.01, 10.76], ["W", 4.57, 5.49, 2.08], ["W", 7.4, 8.25, 8.41], ["W", 0.39, 7.4, 4.65], ["W", 4.27, 3.71, 6.81], ["W", 3.03, 7.64, 0.98], ["W", 9.71, 10.98, 0.92], ["W", 4.22, 10.09, 1.47], ["W", 4.26, 2.83, 0.8], ["W", 9.01, 5.55, 1.36]]}, "notes_on_the_results": {"doubts": ["Above about 300 µΩ·cm, localisation and the functionals' too small gaps matter, so the true value may be far higher.", "Its Si atoms have on average 1.1 N within 2.2 Å. So fast a quench keeps much of the melt's chemical order, and a real film may have more such bonds, and another resistivity.", "A relaxation stopped early, with forces of up to 0.33 eV/Å and pressures of up to 0.1 GPa."]}, "run_times": ["melting and quenching, on the learned potential PET-MAD-XS, 3 runs (140 atoms): 971 to 1,042 s each on 4 vCPUs (Intel Xeon).", "relaxations with the learned potential PET-MAD, and not DFT, 3 runs (140 atoms): 29 to 48 s each on 4 vCPUs (AMD EPYC, Intel Xeon).", "PBEsol relaxation, in VASP, 9 runs (140 atoms): 274 to 2,139 s each on 32 vCPUs (AMD EPYC, Intel Xeon).", "r²SCAN single point with optical matrix elements, in VASP, 3 runs (140 atoms): 575 to 744 s each on 32 vCPUs (AMD EPYC, Intel Xeon).", "PBEsol single point with optical matrix elements, in VASP, 3 runs (140 atoms): 317 to 552 s each on 32 vCPUs (AMD EPYC, Intel Xeon).", "LDA single point with optical matrix elements, in VASP, 3 runs (140 atoms): 394 to 664 s each on 32 vCPUs (AMD EPYC, Intel Xeon)."]}